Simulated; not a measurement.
{"formula": "Li4ScF7", "space_group": "F-43m", "property": "electric field gradients and quadrupole couplings", "method": {"name": "r²SCAN", "program": "dft", "known_error": "In our tests on 74 crystals, 83 quadrupole couplings of various elements lay typically 10% from the measured ones, and within 25% four times in five, though small ones can be far off."}, "notes": ["The gradients are for atoms at rest. Vzz is the tensor's principal value of largest size. A coupling is the size of eQVzz/h, for the isotope's tabulated quadrupole moment Q (Stone, IAEA, INDC(NDS)-0833, 2021). A site's number counts its element's sites in the structure's order.", "The remaining notes are on the crystal's structure and ground state.", "The gap of a halide in r²SCAN is typically 25 to 35% too narrow, by our tests."], "caution": "Some of these results are doubtful; see the notes after them.", "structure": {"cell": {"a": 8.393}, "sites": [["Li", "16e", 0.3745, 0.3745, 0.3745], ["Sc", "4a", 0, 0, 0], ["F", "4c", 0.25, 0.25, 0.25], ["F", "24f", 0.2422, 0, 0]], "relaxed_in": "r²SCAN", "starting_structure": "a calculated one, made by putting other elements into a structure from the Materials Project or the Crystallography Open Database and relaxing it with the learned potential PET-OMat"}, "values": {"sites": {"Li": {"Vzz_1e21_V_per_m2": 0.031, "asymmetry": 0.0, "Vzz_axis": "along ⟨111⟩ (towards a neighbouring F)", "isotope": "7Li", "quadrupole_coupling_size_MHz": 0.03, "highest_NQR_line_MHz": 0.015}, "Sc": {"Vzz_1e21_V_per_m2": 0.0}, "F1": {"Vzz_1e21_V_per_m2": 0.0}, "F2": {"Vzz_1e21_V_per_m2": 3.51, "asymmetry": 0.81}}}, "ground_state": {"method": "r²SCAN", "program": "dft", "energy_above_hull_meV_per_atom": 21, "magnetic_order": "none"}, "notes_on_the_results": {"notes": ["Among the atoms of Li, Vzz lies along 4 different directions.", "Where the asymmetry is near 1, Vzz's sign and axis say little."]}, "run_times": {"this_property": ["r²SCAN single point with electric field gradients (12 atoms, 7×7×7 k-mesh): 8 s on 4 vCPUs (Intel Xeon)."]}}